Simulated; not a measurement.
{"formula": "Y2O3", "space_group": "C2/m", "property": "electronic permittivity and Born charges", "method": {"name": "HSE06 perturbation theory, with the ions held, on the structure from r²SCAN", "program": "dft", "known_error": "In our tests of HSE06 on 19 crystals without moments, the electronic permittivity was typically 2% from the measured one, and at worst 35% too low."}, "notes": ["The indices and the reflectance, at normal incidence, hold well below the gap and above the vibrations, and the polarisability is by Clausius and Mossotti's relation. A single permittivity is a mean over directions, and the single index and the reflectance follow from the mean electronic permittivity. The principal indices are listed lowest first, and the birefringence is their spread.", "Tensors have x along a and y in the plane of a and b, and a Born tensor is that of the atom at its site's listed position, with a row for each direction of the field. An element's sites are numbered in the structure's order.", "The structure's stability wasn't tested in HSE06.", "The remaining notes are on the crystal's structure and ground state.", "A real form can lie above another if it is made at high pressure or temperature. DFT can also misrank two forms, as r²SCAN puts rutile above anatase, and hcp Co above bcc.", "The gap in r²SCAN is typically 20 to 30% too narrow, by our tests."], "caution": "The crystal's structure or ground state is in some doubt; see the notes after the results.", "structure": {"cell": {"a": 13.947, "b": 3.489, "c": 8.613, "beta": 100.2}, "sites": [["Y", "4i", 0.1353, 0, 0.4875], ["Y", "4i", 0.1906, 0, 0.137], ["Y", "4i", 0.4671, 0, 0.1866], ["O", "2a", 0, 0, 0], ["O", "4i", 0.0291, 0, 0.6569], ["O", "4i", 0.2934, 0, 0.3767], ["O", "4i", 0.3254, 0, 0.0302], ["O", "4i", 0.3724, 0, 0.7177]], "relaxed_in": "r²SCAN", "starting_structure": "a calculated one from the Materials Project"}, "values": {"electronic_permittivity": 3.83, "refractive_index": 1.96, "principal_refractive_indices": [1.934, 1.967, 1.969], "birefringence": 0.036, "reflectance_below_the_gap": 0.105, "electronic_polarisability_Å3_per_formula_unit": 7.96, "electronic_permittivity_tensor": [[3.74, 0, 0.02], [0, 3.88, 0], [0.02, 0, 3.86]], "born_charges_e": [{"site": "Y1", "mean": 3.67, "tensor": [[3.63, 0, 0.03], [0, 3.71, 0], [-0.01, 0, 3.68]]}, {"site": "Y2", "mean": 3.67, "tensor": [[3.51, 0, -0.2], [0, 3.61, 0], [-0.17, 0, 3.9]]}, {"site": "Y3", "mean": 3.72, "tensor": [[3.6, 0, 0.31], [0, 3.9, 0], [0.31, 0, 3.66]]}, {"site": "O1", "mean": -2.45, "tensor": [[-2.19, 0, 0.04], [0, -2.67, 0], [0.09, 0, -2.49]]}, {"site": "O2", "mean": -2.46, "tensor": [[-2.35, 0, 0.34], [0, -2.53, 0], [0.3, 0, -2.51]]}, {"site": "O3", "mean": -2.45, "tensor": [[-2.29, 0, -0.4], [0, -2.44, 0], [-0.43, 0, -2.6]]}, {"site": "O4", "mean": -2.47, "tensor": [[-2.7, 0, -0.06], [0, -2.27, 0], [-0.04, 0, -2.44]]}, {"site": "O5", "mean": -2.47, "tensor": [[-2.31, 0, -0.04], [0, -2.64, 0], [-0.01, 0, -2.45]]}]}, "measured": ["Measured on Y2O3 (Ia-3): electronic permittivity 3.7 (from n squared).", "Measured on Y2O3 (Ia-3): electronic permittivity 3.7 (square of refractive index).", "Measured: refractive index 1.97 (B-type, at 589 nm, only one index listed).", "Measured: refractive index 1.97 (B, at 589 nm)."], "ground_state": {"method": "r²SCAN", "program": "dft", "energy_above_hull_meV_per_atom": 34, "magnetic_order": "none"}, "notes_on_the_results": {"notes": ["The field's k-mesh was a little too coarse. So the response is corrected by two thirds of the change that r²SCAN shows from that mesh to a converged one, since HSE06's electronic permittivity changed by about that share in our tests. Uncorrected, its mean is 3.80.", "The remaining notes are on the crystal's structure and ground state.", "The crystal lies 34 meV per atom above another structure of this formula, a measured one (COD 1513300) in space group Ia-3."]}, "run_times": {"this_property": ["HSE06 single point (15 atoms, 15 k-points): 16 s on 16 vCPUs (AMD EPYC).", "HSE06 DFPT permittivity and Born charges with their ground state (15 atoms, 15 k-points): 3.3 min on 16 vCPUs (AMD EPYC).", "r²SCAN DFPT permittivity and Born charges with their ground state (15 atoms, 15 k-points): 88 s on 4 vCPUs (Intel Xeon).", "r²SCAN DFPT permittivity and Born charges with their ground state (15 atoms, 60 k-points, 80-point k-mesh for the field's response in a reduced basis): 69 s on 16 vCPUs (AMD EPYC).", "Together these used 82 vCPU-minutes."]}}